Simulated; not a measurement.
{"series": "Knocking atoms off bare amorphous HfO₂, then modified (added HF: 9 in the cell, or 7.5 per nm²), along the normal", "what_changes": "the kicked atoms", "about": "These values are gathered from the members' own records, and the series may have further members that aren't given here. A pair of members is compared in the methods that have both. The methods disagree on it if two put it in opposite orders, each by more than any stated margin, and it's otherwise too close to tell if one is within that margin. Signs are counted likewise. A percentage is null where the mean size is within the margin. Agreement between methods doesn't show that they're right.", "quantities": [{"quantity": "the least kick that takes it off, in eV", "methods_and_checks": ["Molecular dynamics in r²SCAN in VASP, on few k-points, with each threshold found to within 3%. Where surfaces are compared, each has one site, chosen for its few bonds to the host, and beside a foreign atom if any is. It needn't be the easiest site. A group's atoms all get the same velocity, and the threshold for a recoil of just one of them could be quite different. A sample was searched again in other functionals. Three thresholds in r²SCAN were checked against electron-beam damage. A threshold's largest part is the energy to free an atom, which was checked by 24 elements' cohesive energies, without zero-point or spin–orbit terms. In r²SCAN those are a mean of 0.36 eV (6%) off, and the differences between elements 0.51 eV (25%), of which 94% have the right sign. The three thresholds meet the marks that were set beforehand, and those differences miss theirs, of 20%. Neither check has a surface of this sort, so it's unchecked."], "members": [{"member": "HfF from atom 92, with 5 bonds to F and O", "note": "HfF₂O(OH) leaves. Its own record lists doubts."}, {"member": "HfF₂(OH₂) from atom 82, with 4 bonds to F and O", "note": "HfF₃(OH) leaves. Its own record lists doubts.", "r²SCAN": 10.2}, {"member": "HfF₃(OH₂) from atom 82, with 4 bonds to F, Hf and O", "note": "HfF₃(OH) leaves. Its own record lists doubts.", "r²SCAN": 8.18}]}, {"quantity": "the frozen removal energy, in eV", "methods_and_checks": ["In VASP, on few k-points. The energy to take the kicked atoms far away with every atom frozen, theirs and the slab's, as single points on the r²SCAN structure. The slab and the free atoms are each neutral, and each the lowest that a few starting spins led to. The other methods start from r²SCAN's electronic states, and only rVV10 has long-range dispersion. Nothing relaxes, so it's more than a desorption energy. It can't be measured."], "members": [{"member": "HfF from atom 92, with 5 bonds to F and O", "note": "Its own record lists doubts.", "r²SCAN": 20.28, "r²SCAN+rVV10": 20.64, "PBEsol": 19.81, "RPBE": 17.76, "HSE06": 20.47}, {"member": "HfF₂(OH₂) from atom 82, with 4 bonds to F and O", "note": "Its own record lists doubts.", "r²SCAN": 15.51, "r²SCAN+rVV10": 15.84, "PBEsol": 15.1, "RPBE": 13.3, "HSE06": 15.6}, {"member": "HfF₃(OH₂) from atom 82, with 4 bonds to F, Hf and O", "note": "Its own record lists doubts.", "r²SCAN": 10.83, "r²SCAN+rVV10": 11.22, "PBEsol": 10.47, "RPBE": 8.65, "HSE06": 10.58}], "agreement": {"margin": 0.1, "all methods": {"on_each_member's_sign": {"agree": 3, "disagree": 0}, "on_each_pair's_order": {"agree": 3, "disagree": 0}}, "r²SCAN+rVV10 against r²SCAN": {"on_each_member's_sign": {"agree": 3, "disagree": 0}, "on_each_pair's_order": {"agree": 3, "disagree": 0}, "mean_difference": 0.36, "mean_absolute_difference_as_percent_of_the_mean_size": 2.3, "mean_absolute_difference_in_changes_between_members_as_percent_of_their_mean_size": 0.6}, "PBEsol against r²SCAN": {"on_each_member's_sign": {"agree": 3, "disagree": 0}, "on_each_pair's_order": {"agree": 3, "disagree": 0}, "mean_difference": -0.413, "mean_absolute_difference_as_percent_of_the_mean_size": 2.7, "mean_absolute_difference_in_changes_between_members_as_percent_of_their_mean_size": 1.2}, "RPBE against r²SCAN": {"on_each_member's_sign": {"agree": 3, "disagree": 0}, "on_each_pair's_order": {"agree": 3, "disagree": 0}, "mean_difference": -2.3, "mean_absolute_difference_as_percent_of_the_mean_size": 14.8, "mean_absolute_difference_in_changes_between_members_as_percent_of_their_mean_size": 3.6}, "HSE06 against r²SCAN": {"on_each_member's_sign": {"agree": 3, "disagree": 0}, "on_each_pair's_order": {"agree": 3, "disagree": 0}, "mean_difference": 0.01, "mean_absolute_difference_as_percent_of_the_mean_size": 1.1, "mean_absolute_difference_in_changes_between_members_as_percent_of_their_mean_size": 4.7}}}]}